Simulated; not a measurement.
{"formula": "La3ZnGa3", "space_group": "C2/m", "property": "Bader charges", "method": {"name": "r²SCAN, with Bader's analysis of the density", "program": "our DFT code", "known_error": "In our tests on over 100 crystals, our DFT code's and VASP's mean charges of an element differed by 0.01 e in the median, and by about 0.3 e at most, in perchlorates, where our DFT code's match a calculation with all the electrons."}, "notes": ["Sites are numbered by element in the order of the structure's list, and are given only where an element's atoms differ by 0.05 e or more.", "A Bader charge is not an oxidation state: in a salt it's usually smaller, and in an alloy it also counts how the atoms share the space.", "Our own script averages the atoms' charges, and gives any maximum of the density on a bond between two like atoms of a non-metal or metalloid to those atoms.", "Electrons between the atoms, as in an electride, count as an atom's unless the density has a maximum there."], "caution": "The crystal's structure or ground state is in some doubt; see the notes after the results.", "values": {"mean_charges_e": {"La": 1.27, "Zn": -0.5, "Ga": -1.11}, "charges_of_unlike_sites_e": {"La1": 1.35, "La2": 1.23, "La3": 1.24, "Ga1": -0.78, "Ga2": -1.26, "Ga3": -1.28}, "mean_basin_volumes_Å3": {"La": 25.8, "Zn": 20.7, "Ga": 27.1}}, "structure": {"cell": {"a": 11.109, "b": 4.621, "c": 14.954, "beta": 110.79}, "sites": [["La", "4i", 0.0564, 0, 0.3873], ["La", "4i", 0.0947, 0, 0.9168], ["La", "4i", 0.2561, 0, 0.2218], ["Zn", "4i", 0.243, 0, 0.6082], ["Ga", "4i", 0.3716, 0, 0.4582], ["Ga", "4i", 0.3919, 0, 0.9271], ["Ga", "4i", 0.4436, 0, 0.7662]], "relaxed_in": "r²SCAN", "starting_structure": "a calculated one from the Alexandria database"}, "ground_state": {"method": "r²SCAN", "program": "our DFT code", "energy_above_hull_meV_per_atom": 15, "magnetic_order": "ferromagnetic", "kind_of_order_is_decided_in_this_method": false}, "notes_on_the_results": {"notes": ["The remaining notes are on the crystal's structure and ground state.", "The magnetic order is undecided, since a rougher run with opposed spins, which are slight within the atomic spheres, ended near or below parallel spins and wasn't followed up. DFT often gives a metal weak moments that the real one lacks, so this one's may not be real."]}, "run_times": {"this_property": ["Our DFT code, r²SCAN single point with Bader charges (14 atoms, 288 k-points, spin-polarised): 2.6 min on 16 vCPUs (Intel Xeon)."]}}